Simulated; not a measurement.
{"formula": "ZrCrAs", "space_group": "P-62m", "property": "orbital make-up of the electronic states", "method": {"name": "r²SCAN, with Löwdin's projections of the states", "program": "our DFT code", "known_error": "In our tests on 61 crystals, our DFT code and VASP agreed within 0.05 eV on a centre and 1 point on a share nine times in ten, but another choice of orbitals often changes a share by 10 to 60% of itself, and typically moves a centre by 0.1 eV, or by 0.3 for an early metal's d and 0.7 for a metal's p."}, "notes": ["Our DFT code projects the states on free atoms' orbitals, made orthogonal by Löwdin's method, and our own script averages over energy, so counts and shares are approximate.", "A shell's centre is the mean energy of the middle 80% of its filled states, over all its element's atoms, and its marks are the means around their 10% and 90% points. Its count includes its share of the bonds, so a formally empty shell has one too.", "Energies are from the Fermi level, and states are counted down to −17 eV. A shell may have gaps between its marks, so its centre is a mean and needn't be a level. Weight in a distant band can pull a mark far out, and the centre too.", "Densities of states are of both spins, and are converged to about 5%, except beside narrow peaks and in dips. Those at the Fermi level are averaged over about 0.1 eV, so beside a steep edge they take in its tail.", "The rest of the states lies in shells that aren't named, such as most elements' outer s, or in no orbital, as between the atoms. Most metals' empty p shells aren't projected on, so their neighbours' counts and shares take in part of that weight.", "The remaining notes are on the crystal's structure and ground state.", "r²SCAN puts the magnetic metals Cr, Fe and Co too low in energy beside many of their compounds, so one that has been made can seem unstable, most of all where that element is among its competing phases.", "r²SCAN can give a metal moments that are too large, or that the real one lacks, and can choose the wrong order.", "r²SCAN's large moments on Cr made several metals' volumes over 5% too large in our tests."], "values": {"filled_shells": {"Zr 4d": {"electrons_per_atom": 3.3, "centre_eV": -2.46, "lower_mark_eV": -6.8, "upper_mark_eV": -0.5}, "Cr 3d": {"electrons_per_atom": 5.1, "centre_eV": -1.94, "lower_mark_eV": -4.6, "upper_mark_eV": -0.5}, "As 4s": {"electrons_per_atom": 1.5, "centre_eV": -12.3, "lower_mark_eV": -12.8, "upper_mark_eV": -10.2}, "As 4p": {"electrons_per_atom": 3.8, "centre_eV": -4.52, "lower_mark_eV": -6.0, "upper_mark_eV": -2.7}}, "states_at_the_fermi_level_per_eV_per_atom": 0.66, "mean_states_per_eV_per_atom_in_ranges_from_the_fermi_level": {"−1.5 to 0 eV": 0.83, "−0.3 to 0 eV": 0.66, "0 to 0.3 eV": 0.45, "0 to 1.5 eV": 0.66}, "shares_at_the_fermi_level_percent": {"Cr 3d": 56, "Zr 4d": 31, "As 4p": 8, "As 4s": 1, "the rest": 4}, "states_at_the_fermi_level_per_eV_per_atom_of_its_element": {"Zr 4d": 0.61, "Cr 3d": 1.12, "As 4s": 0.018, "As 4p": 0.16}}, "structure": {"cell": {"a": 6.783, "c": 3.795}, "sites": [["Zr", "3f", 0.4124, 0, 0], ["Cr", "3g", 0.7536, 0, 0.5], ["As", "1a", 0, 0, 0], ["As", "2d", "1/3", "2/3", 0.5]], "relaxed_in": "r²SCAN", "starting_structure": "a guess, made by putting other elements into a known structure and scaling its cell"}, "ground_state": {"method": "r²SCAN", "program": "our DFT code", "energy_above_hull_meV_per_atom": 141, "magnetic_order": "ferromagnetic"}, "notes_on_the_results": {"notes": ["Within 1.5 eV of the Fermi level the density of states, per eV and atom and averaged over about 0.1 eV, is highest (1.65) at the lower end of that range. Within 1.5 eV of the Fermi level it is lowest (0.29) at +0.40 eV."]}, "run_times": {"this_property": ["Our DFT code, r²SCAN single point with density of states (9 atoms, 324 k-points, 2,057-point k-mesh for the density of states, spin-polarised): 59 s on 16 vCPUs (AMD EPYC)."]}}